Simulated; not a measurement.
{"formula": "Co3CrSe4", "space_group": "P-43m", "property": "magnetic ground state among collinear orders", "method": {"name": "r²SCAN", "program": "dft", "known_error": "On insulators without a U in our tests, it told rightly whether a magnet has a net moment or is an antiferromagnet in 124 of 135, missed measured ordered moments by 0.4 μB on average, and gave an order to 9 of 22 that really have none. Its competing phases and elements may have used one too. Put on one zero, their energies agreed within 0.13 meV per atom in nine of ten, but about one magnetic run in fifty ended in another state."}, "notes": ["The moments are spins alone, and a site's is that within a sphere whose radius is about 0.4 of its atom's shortest bond.", "r²SCAN's large moments can open a gap in a chalcogenide or pnictide of Fe, Co or Ni that is really a metal, as FeSe is, though a real gap may also be over twice as wide.", "r²SCAN puts the magnetic metals Cr, Fe and Co too low in energy beside many of their compounds, so this crystal's energy above the hull may be too high."], "caution": "Some of these results are doubtful; see the notes after them.", "structure": {"cell": {"a": 5.505}, "sites": [["Co", "3c", 0, 0.5, 0.5], ["Cr", "1b", 0.5, 0.5, 0.5], ["Se", "4e", 0.2465, 0.2465, 0.2465]], "relaxed_in": "r²SCAN", "starting_structure": "a calculated one from the Alexandria database"}, "values": {"magnetic_order": "antiferromagnetic", "kind_of_order_is_decided_in_this_method": true, "net_moment_μB_per_formula_unit": 0.0, "site_moments_μB": {"Co": [2.06, -2.06], "Cr": [2.63, -2.63], "Se": [0.13, -0.13, 0.1, -0.1, 0.03, -0.03]}, "list_of_orders": [{"order": "the ground state's order (spins opposed in 2/3 of the Co–Cr pairs at 2.76 Å and half of the Co–Co pairs at 3.90 Å)", "energy_meV_per_magnetic_atom": -12.4}, {"order": "Co opposed to Cr (spins opposed in all of the Co–Cr pairs at 2.76 Å and none of the Co–Co pairs at 3.90 Å)", "energy_meV_per_magnetic_atom": 0}, {"order": "spins opposed in 2/3 of the Co–Cr pairs at 2.76 Å and 2/3 of the Co–Co pairs at 3.90 Å", "energy_meV_per_magnetic_atom": 40}]}, "ground_state": {"method": "r²SCAN", "program": "dft", "energy_above_hull_meV_per_atom": 123}, "notes_on_the_results": {"notes": ["By their coarse meshes of k-points, the list's energies can be several meV off.", "Spins are opposed in 2/3 of the Co–Cr pairs at 2.75 Å and in half of the Co–Co pairs at 3.89 Å.", "This is the lowest state found from eight collinear starts. The list's distances and energies, per Co or Cr atom, are from rougher runs with fewer k-points, on the structure to which parallel spins first relaxed. With the two compared states relaxed and with the full k-points, this state lies 12.6 meV per Co or Cr atom below the state that parallel spins led to. Some spins of a parallel start turned over by themselves, so there is no relaxed parallel state to compare with. The list leaves out further states, from +53 up.", "The state that parallel spins led to gains 10.2 meV per Co or Cr atom by a distortion that changes the crystal's symmetry, to which an opposed order led, and the comparison allows for that.", "In its magnetic order, a distortion strains the crystal by up to 2.1% and shifts atoms by up to 0.05 Å, which is averaged out in the structure that is given. Before that averaging, 1/3 of Co has 4 Se (2 at 2.37, 1 at 2.38 and 1 at 2.40 Å) and 2/3 has 4 Se at 2.37 to 2.42 Å."]}}